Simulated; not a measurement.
{"formula": "MgAl2S4", "space_group": "Pnma", "property": "lattice thermal conductivity", "of": {"temperature_K": 600}, "method": {"name": "the phonons' Boltzmann equation with three-phonon, four-phonon and isotope scattering, and wave-like tunnelling between branches, on forces from r²SCAN", "program": "Our DFT code, phono3py 4.13 and FourPhonon 1.3, with our own scripts for the force constants", "known_error": "In our test of r²SCAN near 300 K on 44 crystals that are bonded in three dimensions, it lay typically 13% above single crystals' measured values and 50% above polycrystals', and one in ten was off by a factor of 2."}, "notes": ["The conductivity is a mean over directions, for the perfect lattice as it is at 0 K, whether or not that survives to this temperature.", "The force constants were fitted to the forces in 50 randomly displaced supercells, with Born charges found by perturbation theory in our DFT code with r²SCAN.", "The strongest bonds set the cubic forces' share, which says little of a loosely held atom.", "The carriers' medians are weighted by the heat that each mode carries, and that of the free path needn't be the product of the other two. These medians follow whichever modes still carry the heat, so more scattering can raise them.", "Branches are counted from the lowest at each wavevector.", "The phonons' mesh has 189 wavevectors, and a listed mode's share of the heat is that of all its equivalent wavevectors together. The modes nearest Γ also stand for the longer waves that the mesh misses, so their shares, and those of the lowest frequencies, depend on the mesh.", "Tunnelling between branches is in the conductivity, and is left out of the shares of the heat and of the medians.", "The grains' walls are taken to scatter every phonon. The values by axis within one grain have the bulk crystal's tunnelling.", "An element's sites are numbered in the order in which the structure lists them.", "Wavevectors q are in the reciprocal axes of the conventional cell.", "The remaining notes are on the crystal's structure and ground state.", "The gap in r²SCAN is typically 20 to 30% too narrow, by our tests."], "caution": "The crystal's structure or ground state is in some doubt; see the notes after the results.", "structure": {"cell": {"a": 12.549, "b": 7.234, "c": 5.925}, "sites": [["Mg", "4c", 0.2347, 0.25, 0.4979], ["Al", "4a", 0, 0, 0], ["Al", "4c", 0.4149, 0.25, 0.91], ["S", "4c", 0.0739, 0.25, 0.7711], ["S", "4c", 0.4158, 0.25, 0.2868], ["S", "8d", 0.158, 0.5048, 0.2396]], "relaxed_in": "r²SCAN", "starting_structure": "a measured one from the Crystallography Open Database"}, "values": {"conductivity_W_per_m_K": 2.8, "conductivity_by_axis_W_per_m_K": {"a": 1.9, "b": 2.8, "c": 3.7}, "isotopically_pure_conductivity_W_per_m_K": 2.8, "conductivity_in_100_nm_grains_W_per_m_K": 2.4, "conductivity_by_axis_within_one_100_nm_grain_W_per_m_K": {"a": 1.6, "b": 2.5, "c": 3.0}, "frequency_below_which_heat_is_carried_in_100_nm_grains_cm-1": {"50%": 84, "90%": 226}, "percent_of_heat_by_the_lowest_three_branches_in_100_nm_grains": 52, "lattice_thermal_diffusivity_mm2_per_s": 1.4, "isochoric_heat_capacity_MJ_per_m3_K": 2.07, "heat_carriers": {"median_free_path_nm": 15, "median_speed_km_per_s": 3.6, "median_lifetime_ps": 3.5, "percent_of_heat_capacity_that_carries_half_the_heat": 0.94}, "frequency_below_which_heat_is_carried_cm-1": {"50%": 73, "90%": 203}, "percent_of_heat_by_frequency_cm-1": {"0 to 50": 22, "50 to 100": 46, "100 to 150": 16, "150 to 200": 6, "200 to 250": 5, "250 to 300": 2, "over 300": 4}, "percent_of_heat_by_branch": {"1": 16, "2": 25, "3": 18, "4": 6, "5": 11, "6": 2, "7 to 84": 23}, "modes_that_carry_the_most_heat": [{"branch": 3, "at": "q = (0, 0, 1/9)", "equivalent_wavevectors": 2, "frequency_cm-1": 52, "speed_km_per_s": 8.2, "lifetime_ps": 18, "percent_of_heat": 6.5}, {"branch": 2, "at": "q = (1/3, 0, 1/9)", "equivalent_wavevectors": 4, "frequency_cm-1": 46, "speed_km_per_s": 4.1, "lifetime_ps": 18, "percent_of_heat": 3.9}, {"branch": 2, "at": "q = (0, 1/7, 1/9)", "equivalent_wavevectors": 4, "frequency_cm-1": 41, "speed_km_per_s": 4.4, "lifetime_ps": 16, "percent_of_heat": 3.3}, {"branch": 2, "at": "q = (1/3, 1/7, 1/9)", "equivalent_wavevectors": 8, "frequency_cm-1": 53, "speed_km_per_s": 4.1, "lifetime_ps": 8.8, "percent_of_heat": 3.2}, {"branch": 3, "at": "q = (0, 1/7, 1/9)", "equivalent_wavevectors": 4, "frequency_cm-1": 64, "speed_km_per_s": 7.0, "lifetime_ps": 4.5, "percent_of_heat": 2.2}, {"branch": 3, "at": "q = (0, 1/7, 0)", "equivalent_wavevectors": 2, "frequency_cm-1": 45, "speed_km_per_s": 6.7, "lifetime_ps": 8.1, "percent_of_heat": 2.1}, {"branch": 5, "at": "q = (1/3, 1/7, 1/9)", "equivalent_wavevectors": 8, "frequency_cm-1": 81, "speed_km_per_s": 5.9, "lifetime_ps": 2.6, "percent_of_heat": 2.0}, {"branch": 3, "at": "q = (1/3, 0, 0)", "equivalent_wavevectors": 2, "frequency_cm-1": 57, "speed_km_per_s": 5.6, "lifetime_ps": 6.1, "percent_of_heat": 1.7}], "heat_capacity_weighted_anharmonic_linewidth_percent_of_frequency": 3.2, "cubic_forces_at_classical_thermal_displacements_percent_of_harmonic": 23, "four_phonon_percent_of_heat_carrying_phonons_scattering": 9, "tunnelling_percent_of_conductivity": 20}, "ground_state": {"method": "r²SCAN", "program": "our DFT code", "energy_above_hull_meV_per_atom": 0, "magnetic_order": "none"}, "notes_on_the_results": {"notes": ["The conductivity would be 9% higher without four-phonon scattering, and unchanged in the relaxation-time approximation.", "Our own correction for the longest sound waves, which phono3py's mesh samples poorly, gives 11% of the conductivity.", "Tunnelling isn't calculated again for the mean values without four-phonon scattering, with one isotope of each element and in grains, but is held at 0.56 W/(m K).", "By the fitted force constants, the lowest optical mode at Γ is 71 cm⁻¹, moving the atoms mostly along b, with 63% of its kinetic energy on S (24% on S3 and 22% on S1) and 36% on Al (20% on Al1 and 16% on Al2); and the lowest mode of the waves that double the cell, at q = (1/2, 0, 0), is 46 cm⁻¹, moving the atoms mostly along c, with 62% of its kinetic energy on S (30% on S3 and 16% on S1), 28% on Al (14% on Al1 and 13% on Al2) and 11% on Mg.", "A separate calculation of its harmonic spectrum, by frozen waves, found no imaginary mode at its own wavevectors.", "The remaining notes are on the crystal's structure and ground state.", "Only estimates put some other structures of this formula higher, so one may still be lower. They rest on stored DFT results in ABINIT's r²SCAN, shifted by a fit to the scale of our DFT code's r²SCAN. Only the shift depends on structures that a learned potential relaxed."]}, "run_times": {"this_property": ["Drawing of randomly displaced supercells: 2 s on 4 vCPUs (Intel Xeon).", "Our DFT code, r²SCAN single point, 37 runs: from 22 s (140 atoms, 2 k-points) to 4.0 min (140 atoms, 3 k-points) on 4 vCPUs, summing to 38 min.", "Our DFT code, r²SCAN single point, 6 runs: from 12 s (84 atoms, 6 k-points) to 41 s (140 atoms, 8 k-points) on 16 vCPUs, summing to 2.4 min.", "Our DFT code, r²SCAN single point, 11 runs: from 3 s (112 atoms, 4 k-points) to 3 s (140 atoms, 6 k-points) on one H100 GPU, summing to 33 s.", "Our DFT code, r²SCAN DFPT permittivity and Born charges with their ground state (28 atoms, 16 k-points, further k-points of its own for the field's response): 2.2 min on 4 vCPUs (Intel Xeon Platinum 8488C).", "phono3py and FourPhonon, phonon Boltzmann transport with three-phonon scattering and randomly sampled four-phonon processes, after a fit of force constants to given forces (28 atoms, 189 three-phonon q-points): 5.3 min on 16 vCPUs (AMD EPYC).", "Together these used 4.7 vCPU-hours and 33 s of an H100."]}}